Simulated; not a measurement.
{"formula": "LiMgSeI", "space_group": "R3m", "property": "band gap", "method": {"name": "HSE06, without phonons or spin–orbit coupling, but for the values that name the coupling", "program": "dft", "known_error": "In our tests on crystals other than halides to which it gave 4 to 6 eV, HSE06 missed 14 measured band gaps by 0.4 eV on average, nearly always too narrow, and 28 edges of absorption by as much, either way."}, "notes": ["The change that spin–orbit coupling makes to the gap is from HSE06 made self-consistent with it."], "values": {"band_gap_eV": 4.03, "gap_type": "direct", "valence_top_at": "Γ", "conduction_bottom_at": "Γ", "least_direct_gap_eV": 4.03, "band_gap_with_spin_orbit_eV": 3.83, "least_direct_gap_with_spin_orbit_eV": 3.83}, "structure": {"cell": {"a": 4.271, "c": 21.583}, "sites": [["Li", "3a", 0, 0, 0], ["Mg", "3a", 0, 0, 0.4798], ["Se", "3a", 0, 0, 0.115], ["I", "3a", 0, 0, 0.6121]], "relaxed_in": "r²SCAN+rVV10", "starting_structure": "a calculated one from the Alexandria database"}, "ground_state": {"method": "r²SCAN+rVV10", "program": "dft", "energy_above_hull_meV_per_atom": 62, "band_gap_eV": 3.65, "band_gap_with_spin_orbit_eV": 3.46, "magnetic_order": "none"}, "run_times": {"this_property": ["HSE06 single point with band energies (4 atoms, 49 k-points, bands at 2 k-points): 6 s on 16 vCPUs (AMD EPYC).", "HSE06 single point (4 atoms, 32 k-points): 7 s on 16 vCPUs (Intel Xeon).", "HSE06+SOC single point (4 atoms, 32 k-points): 12 s on 16 vCPUs (AMD EPYC).", "Together these used 6.7 vCPU-minutes."]}}